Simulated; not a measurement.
{"formula": "Fe2AlSi", "space_group": "Pm-3m", "property": "plasma frequency and Fermi velocity", "method": {"name": "r²SCAN", "program": "The DFT code and BoltzTraP2 26.3.1", "known_error": "In our tests on 28 metals, its plasma frequencies missed the measured ones by 13% in the median and were mostly too high, most of all in the magnets Fe and FeSn, at 1.7 and 2.6 times the measured."}, "notes": ["BoltzTraP2 interpolated the bands from 330 irreducible k-points. The sums over the Fermi surface are at 300 K, without spin–orbit coupling. The plasma frequency is Drude's, unscreened. All electrons are taken to have one mean free path λ, which isn't calculated. Correlations that make electrons heavier are left out.", "These are the figures of the magnetic order that is given, and can change much with that order.", "The remaining notes are on the crystal's structure and ground state.", "r²SCAN puts the magnetic metals Cr, Fe and Co too low in energy beside many of their compounds, so one that has been made can seem unstable, most of all where that element is among its competing phases."], "caution": "The crystal's structure or ground state is in some doubt; see the notes after the results.", "values": {"plasma_frequency_eV": 4.86, "rms_fermi_velocity_1e5_m_per_s": 3.9, "resistivity_times_mean_free_path_1e-16_ohm_m2": 9.16, "spin_polarisation_of_current_percent": -8}, "structure": {"cell": {"a": 5.561}, "sites": [["Fe", "8g", 0.2579, 0.2579, 0.2579], ["Al", "1a", 0, 0, 0], ["Al", "3d", 0.5, 0, 0], ["Si", "1b", 0.5, 0.5, 0.5], ["Si", "3c", 0, 0.5, 0.5]], "relaxed_in": "r²SCAN", "starting_structure": "a calculated one from the Open Quantum Materials Database"}, "ground_state": {"method": "r²SCAN", "program": "dft", "energy_above_hull_meV_per_atom": 29, "magnetic_order": "ferromagnetic", "kind_of_order_is_decided_in_this_method": false}, "notes_on_the_results": {"notes": ["The mean plasma frequency is 3.29 eV for the majority spin and 3.58 eV for the minority spin, which add in squares. In these sums the two spins have 0.12 and 0.52 states per eV and atom, with root-mean-square velocities of 6.15 and 3.18 × 10⁵ m/s. With one relaxation time, the current's spin polarisation is 8%, in favour of the minority spin.", "The remaining notes are on the crystal's structure and ground state.", "The magnetic order is undecided, since the lowest states are too close to rank with confidence. DFT often gives a metal weak moments that the real one lacks, so this one's may not be real."]}, "run_times": {"this_property": ["r²SCAN single point with band energies, 7 runs (16 atoms, 500 k-points, spin-polarised): from 10 s (bands at 28 k-points) to 36 s (bands at 320 k-points) on 16 vCPUs (AMD EPYC), summing to 2.9 min.", "BoltzTraP2, band interpolation and Boltzmann transport, 4 runs (16 atoms, 20 bands): from 9 s (28 irreducible k-points) to 14 s (330 irreducible k-points) on 4 vCPUs (Intel Xeon), summing to 45 s.", "Together these used 50 vCPU-minutes."]}}